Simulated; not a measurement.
{"material": "amorphous SiO₂/largely crystalline HfO₂ with an oxide layer of 75% Dy and 25% Zr", "family": "dipole layers between amorphous silica and largely crystalline hafnia", "design": {"dopant": "Dy", "codopant": "Zr", "share": 25}, "added_cations_1e14_per_cm2": {"Dy": 5.44, "Zr": 1.81}, "method": "Learned potentials made this structure. NEP89 quenched the two films, and PET-MAD relaxed them, and then, with every mass set to 25 u, melted the middle of the stack at 5000 K, held it at 3200 K for 4.5 ps, cooled it to 1400 K in 9 ps and then to 100 K, and relaxed it. r²SCAN in our DFT code at 500 eV (PAW, Γ point, dipole correction) then relaxed it for up to 12 steps, towards 0.12 eV/Å. Atoms tagged 0 stayed where the potentials put them, and those tagged 2 moved as one body. The undoped stacks' and crystalline oxides' values were calculated beforehand in our DFT code, with the same PAW files. A threshold shift is the vacuum step of a blank, which is the same stack with a layer of HfO₂, less this stack's. The learned potential is poor for open 4f shells, so it melted Y in place of Dy, and only the DFT relaxation tells the two apart. There Dy is trivalent, with its 4f electrons held in the core, so their levels are left out of the gap.", "check_against_measurements": "This method missed its check: for six elements, differences between mean shifts were 0.32 V off, where 0.25 was allowed and predicting no change gives 0.44. That supports a large change's direction, and not its size. The other quantities are unchecked. Measured with Dy alone, in other stacks: about −0.25 V from a 1 nm cap, of which an unknown share reached the interface (Van Elshocht et al., Journal of Vacuum Science and Technology B 27, 209, 2009). No measured shift was compared for Zr.", "limits": "There is no silicon channel, gate metal or fixed charge, and the layer was put at the interface by hand. The potentials have no explicit long-range electrostatics. PET-MAD's energies favour large dipoles more than r²SCAN's do, so it probably exaggerates differences between layers. The slab's free faces can set its gap. The melt's height is fixed by an assumed volume for each oxide, which the added thickness mostly repeats.", "note": "This is one small glass. Its step scatters from glass to glass by 0.6 to 1.2 V, depending on the layer, so only the mean of many is a prediction. A state's shares are as our DFT code divides it among the atoms, and another division would give other shares.", "caution": "Some of these results are doubtful; see the notes after them.", "zero_of_the_shifts": "The blank only adds HfO₂ to HfO₂, which should shift nothing, yet its vacuum step lies 0.26 ± 0.05 V from that of the stack with no layer, for an unknown cause. So the zero of these shifts is unsure by about that much, and those from the blank were mostly more negative than the measured ones.", "threshold_shift_of_all_cells_V": {"mean": -0.361, "standard_error": 0.074, "cells": 127, "mean_from_the_stack_with_no_layer": -0.1}, "r2SCAN": {"vacuum_step_hafnia_less_silica_eV": -1.637, "slab_gap_eV": 4.299, "highest_filled_state_shares": {"O": 0.95, "Si": 0.01, "Hf": 0.03, "Dy": 0.01, "Zr": 0.01}, "lowest_empty_state_shares": {"O": 0.4, "Si": 0.0, "Hf": 0.6, "Dy": 0.0, "Zr": 0.0}, "threshold_shift_V": 0.209, "largest_force_left_eV_per_angstrom": 0.088, "dopants": {"Dy": {"effective_coordination_number": 5.36, "oxygen_bond_angstrom": 2.271, "share_of_its_oxygens_on_Si": 0.48, "share_of_its_oxygens_on_Hf": 0.48}, "Zr": {"effective_coordination_number": 5.71, "oxygen_bond_angstrom": 2.108, "share_of_its_oxygens_on_Si": 0.23, "share_of_its_oxygens_on_Hf": 0.62}}, "Si_O_Si_bridges": 42, "oxygens_on_one_Si": 12, "O_O_bonds": 0}, "structure_from_the_learned_potentials": {"cell_angstrom": [10.5, 10.5, 29.0], "elements": "O Si Si Si O O O Si O O O Si Si O Si O Si Si Si O Si O O Si O O O Si Si O O O O O Si O O Si O O Si O O O O Si O O Si O O O O Si O Si O O O Si Si O O Si O O O O O O O O O O O O O O O Hf O O O Hf O O O Hf O O Hf O Hf O O O O Hf O O O Hf O O Hf O O Hf Hf Hf O O O Hf O Hf O O O O O Hf Hf Hf Hf O O O Hf Hf O O Hf O O O Hf Hf Hf O Hf O O O Dy O O O O Dy O O O Dy O O Dy O Zr Zr O Dy O Dy O", "tags": "001111000001101110010001101001100011101001111100110101001111100011011110122121111112121212212111211222211221211221212212121221111222122211212221111111111111111111111", "positions_angstrom": [[3.377, 3.662, 5.876], [4.443, 4.417, 6.86], [7.022, 6.4, 9.08], [4.349, 0.376, 12.686], [5.329, 9.815, 13.484], [1.244, 6.124, 12.249], [4.053, 10.207, 8.325], [3.452, 9.07, 7.322], [10.32, 10.194, 5.69], [0.429, 7.787, 6.973], [9.6, 4.135, 7.188], [3.749, 7.344, 11.004], [4.83, 9.965, 9.78], [0.727, 4.237, 5.232], [2.03, 0.732, 14.666], [4.267, 0.308, 11.056], [0.892, 7.424, 11.344], [1.226, 7.245, 8.322], [0.24, 4.218, 8.306], [9.299, 7.192, 14.988], [5.361, 7.169, 6.804], [0.87, 9.965, 8.145], [9.397, 2.346, 5.199], [8.398, 8.084, 11.451], [0.202, 1.381, 10.189], [4.699, 8.564, 6.418], [8.1, 1.741, 10.211], [9.644, 3.925, 5.601], [10.428, 0.563, 8.82], [2.381, 8.174, 11.354], [9.052, 10.173, 9.041], [4.219, 6.012, 6.737], [7.773, 5.666, 7.832], [6.551, 6.678, 5.812], [8.189, 3.402, 13.23], [4.524, 3.681, 11.097], [10.024, 3.77, 9.71], [0.819, 9.331, 6.645], [5.133, 1.793, 13.004], [2.749, 7.837, 8.16], [1.814, 3.294, 6.079], [7.523, 7.488, 12.627], [2.809, 0.39, 13.252], [4.308, 6.718, 12.393], [1.812, 9.763, 15.454], [8.499, 5.83, 14.932], [6.019, 4.172, 6.468], [0.948, 5.666, 8.418], [7.838, 0.126, 10.002], [6.343, 10.431, 9.433], [9.992, 1.498, 7.566], [9.985, 8.066, 11.879], [1.41, 1.772, 5.669], [4.584, 4.707, 9.82], [2.364, 9.515, 6.194], [7.235, 5.285, 6.322], [3.606, 6.002, 10.057], [9.012, 4.697, 13.83], [0.59, 7.615, 9.748], [9.515, 2.485, 10.58], [5.116, 3.391, 12.602], [4.112, 3.984, 8.385], [5.928, 7.349, 8.332], [10.37, 1.303, 5.985], [8.008, 7.232, 10.062], [9.274, 2.843, 12.141], [1.483, 3.366, 7.677], [7.976, 9.678, 11.312], [4.765, 8.435, 10.356], [7.892, 2.434, 14.54], [6.131, 5.243, 9.814], [8.346, 4.826, 5.206], [1.629, 9.46, 19.998], [3.419, 5.45, 21.984], [10.418, 0.199, 21.98], [8.701, 1.626, 20.097], [6.918, 7.978, 21.793], [5.12, 4.202, 19.838], [0.14, 1.905, 17.962], [3.401, 8.335, 19.716], [5.077, 6.91, 20.157], [1.635, 1.64, 20.175], [3.871, 7.204, 14.924], [10.419, 3.976, 23.369], [5.044, 9.459, 19.772], [8.667, 2.683, 23.74], [4.195, 4.094, 13.743], [1.669, 1.313, 22.263], [3.198, 9.83, 18.061], [5.168, 7.935, 23.749], [3.419, 3.975, 23.366], [6.888, 5.874, 14.93], [5.17, 1.312, 22.263], [10.067, 7.202, 18.012], [1.642, 6.913, 19.831], [3.718, 7.24, 17.978], [3.417, 2.724, 21.78], [8.698, 0.453, 18.18], [5.326, 1.654, 19.826], [1.672, 5.123, 23.8], [3.419, 0.197, 21.977], [8.669, 6.568, 22.28], [1.668, 2.682, 23.734], [1.84, 4.293, 15.75], [1.568, 5.968, 18.02], [8.669, 10.379, 23.797], [10.42, 5.452, 21.988], [6.847, 8.46, 19.667], [10.418, 9.232, 23.376], [1.615, 0.486, 18.583], [6.922, 4.577, 18.238], [5.169, 2.681, 23.735], [10.411, 2.728, 21.782], [8.653, 5.717, 18.478], [5.169, 5.122, 23.799], [10.351, 8.34, 19.7], [10.41, 7.979, 21.794], [8.666, 7.936, 23.755], [8.67, 9.436, 19.751], [6.917, 2.726, 21.781], [6.898, 7.058, 18.232], [8.668, 1.316, 22.266], [7.036, 2.983, 19.623], [5.171, 6.564, 22.277], [6.92, 3.975, 23.368], [0.035, 9.805, 18.056], [7.845, 2.277, 17.799], [4.962, 4.681, 16.539], [4.997, 0.442, 18.099], [3.419, 9.231, 23.372], [6.921, 5.451, 21.985], [1.67, 10.378, 23.794], [10.46, 3.153, 19.703], [5.168, 10.378, 23.795], [1.666, 7.936, 23.747], [8.671, 5.124, 23.801], [5.169, 5.69, 18.433], [3.326, 3.234, 19.772], [6.919, 9.23, 23.375], [1.614, 4.162, 20.146], [1.669, 6.565, 22.277], [6.92, 0.198, 21.98], [3.416, 7.976, 21.792], [8.723, 6.896, 20.171], [2.713, 5.715, 13.78], [3.154, 4.652, 18.187], [8.545, 10.281, 16.211], [8.804, 4.919, 16.326], [5.543, 1.845, 16.561], [6.836, 3.703, 16.197], [5.1, 9.634, 16.31], [8.731, 4.23, 19.914], [1.597, 7.282, 16.499], [6.597, 0.404, 15.191], [3.117, 1.591, 15.486], [0.049, 4.604, 18.103], [5.791, 7.479, 13.762], [0.638, 1.541, 14.748], [3.509, 3.305, 16.392], [3.355, 8.499, 16.261], [6.844, 10.177, 18.306], [10.425, 3.169, 16.02], [3.209, 1.986, 18.114], [10.295, 8.67, 16.086], [6.719, 3.799, 12.637]]}, "structure_after_r2SCAN": {"cell_angstrom": [10.5, 10.5, 29.0], "elements": "O Si Si Si O O O Si O O O Si Si O Si O Si Si Si O Si O O Si O O O Si Si O O O O O Si O O Si O O Si O O O O Si O O Si O O O O Si O Si O O O Si Si O O Si O O O O O O O O O O O O O O O Hf O O O Hf O O O Hf O O Hf O Hf O O O O Hf O O O Hf O O Hf O O Hf Hf Hf O O O Hf O Hf O O O O O Hf Hf Hf Hf O O O Hf Hf O O Hf O O O Hf Hf Hf O Hf O O O Dy O O O O Dy O O O Dy O O Dy O Zr Zr O Dy O Dy O", "tags": "001111000001101110010001101001100011101001111100110101001111100011011110122121111112121212212111211222211221211221212212121221111222122211212221111111111111111111111", "positions_angstrom": [[3.377, 3.662, 5.876], [4.443, 4.417, 6.86], [7.031, 6.41, 9.066], [4.317, 0.676, 12.516], [5.255, 10.092, 13.296], [1.19, 6.264, 12.204], [4.053, 10.207, 8.325], [3.452, 9.07, 7.322], [10.32, 10.194, 5.69], [0.429, 7.787, 6.973], [9.6, 4.135, 7.188], [3.735, 7.429, 10.902], [4.864, 10.059, 9.732], [0.727, 4.237, 5.232], [1.86, 1.165, 14.347], [4.313, 0.54, 10.901], [0.873, 7.546, 11.289], [1.226, 7.245, 8.322], [0.24, 4.218, 8.306], [9.157, 7.706, 14.676], [5.361, 7.169, 6.804], [0.87, 9.965, 8.145], [9.397, 2.346, 5.199], [8.408, 8.125, 11.376], [0.175, 1.403, 10.191], [4.699, 8.564, 6.418], [8.091, 1.748, 10.197], [9.644, 3.925, 5.601], [10.428, 0.563, 8.82], [2.378, 8.271, 11.274], [9.068, 10.163, 9.055], [4.219, 6.012, 6.737], [7.773, 5.666, 7.832], [6.551, 6.678, 5.812], [8.142, 3.778, 13.051], [4.395, 3.839, 11.094], [10.012, 3.792, 9.686], [0.819, 9.331, 6.645], [5.174, 2.034, 12.932], [2.749, 7.837, 8.16], [1.814, 3.294, 6.079], [7.578, 7.438, 12.531], [2.772, 0.839, 12.999], [4.31, 6.768, 12.264], [1.605, 10.159, 15.02], [8.378, 6.335, 14.546], [6.019, 4.172, 6.468], [0.948, 5.666, 8.418], [7.832, 0.145, 9.961], [6.37, 10.468, 9.324], [9.992, 1.498, 7.566], [9.989, 8.252, 11.791], [1.41, 1.772, 5.669], [4.555, 4.791, 9.774], [2.364, 9.515, 6.194], [7.235, 5.285, 6.322], [3.602, 6.115, 9.93], [8.925, 5.146, 13.498], [0.558, 7.662, 9.706], [9.49, 2.523, 10.545], [5.051, 3.642, 12.57], [4.112, 3.984, 8.385], [5.928, 7.349, 8.332], [10.37, 1.303, 5.985], [8.045, 7.264, 9.995], [9.176, 3.061, 12.032], [1.483, 3.366, 7.677], [7.878, 9.692, 11.276], [4.79, 8.562, 10.389], [7.95, 2.916, 14.429], [6.119, 5.275, 9.812], [8.346, 4.826, 5.206], [1.48, 10.155, 19.654], [3.277, 6.167, 21.596], [10.276, 0.916, 21.593], [8.582, 2.302, 19.724], [6.776, 8.694, 21.406], [4.968, 4.876, 19.453], [-0.028, 2.526, 17.554], [3.241, 8.99, 19.341], [4.959, 7.596, 19.771], [1.47, 2.338, 19.779], [3.828, 7.695, 14.664], [10.277, 4.693, 22.982], [4.877, 10.127, 19.383], [8.525, 3.399, 23.353], [4.133, 4.273, 13.756], [1.526, 2.03, 21.876], [2.997, 10.413, 17.676], [5.026, 8.652, 23.361], [3.277, 4.692, 22.978], [6.76, 6.317, 14.695], [5.028, 2.029, 21.876], [9.946, 7.841, 17.654], [1.496, 7.602, 19.51], [3.558, 7.842, 17.643], [3.275, 3.44, 21.392], [8.55, 1.065, 17.818], [5.205, 2.317, 19.486], [1.53, 5.839, 23.412], [3.276, 0.914, 21.59], [8.526, 7.285, 21.893], [1.526, 3.399, 23.346], [1.745, 4.653, 15.327], [1.432, 6.544, 17.754], [8.527, 11.096, 23.41], [10.277, 6.169, 21.6], [6.691, 9.098, 19.262], [10.275, 9.949, 22.988], [1.467, 1.132, 18.21], [6.797, 5.219, 17.864], [5.026, 3.398, 23.348], [10.269, 3.444, 21.394], [8.523, 6.346, 18.083], [5.027, 5.838, 23.411], [10.204, 9.012, 19.323], [10.267, 8.696, 21.407], [8.524, 8.653, 23.368], [8.516, 10.1, 19.373], [6.775, 3.442, 21.393], [6.749, 7.706, 17.818], [8.526, 2.032, 21.878], [6.886, 3.634, 19.25], [5.029, 7.281, 21.889], [6.778, 4.691, 22.981], [-0.095, 10.432, 17.693], [7.637, 2.867, 17.458], [4.816, 5.243, 16.219], [4.804, 1.038, 17.754], [3.276, 9.947, 22.985], [6.778, 6.167, 21.598], [1.528, 11.094, 23.406], [10.306, 3.808, 19.305], [5.025, 11.094, 23.407], [1.524, 8.653, 23.36], [8.528, 5.84, 23.414], [5.035, 6.317, 18.026], [3.175, 3.907, 19.385], [6.777, 9.947, 22.987], [1.462, 4.872, 19.732], [1.527, 7.282, 21.89], [6.777, 0.914, 21.593], [3.274, 8.692, 21.404], [8.562, 7.573, 19.773], [2.663, 6.05, 13.74], [2.992, 5.233, 17.769], [8.412, 10.8, 15.895], [8.717, 5.451, 15.957], [5.353, 2.431, 16.168], [6.713, 4.275, 15.868], [4.93, 10.204, 16.042], [8.59, 4.896, 19.536], [1.486, 7.738, 16.124], [6.457, 0.882, 14.947], [2.842, 1.924, 15.366], [-0.101, 5.234, 17.742], [5.717, 7.844, 13.476], [0.49, 1.995, 14.293], [3.446, 3.748, 16.013], [3.197, 9.031, 15.908], [6.685, 10.811, 17.922], [10.27, 3.654, 15.569], [3.129, 2.567, 17.815], [10.147, 9.194, 15.758], [6.624, 4.114, 12.545]]}, "notes_on_the_results": {"known_limit": "Where our DFT code holds a lanthanide's 4f shell in the core, it uses pslibrary's PAW files with an added f projector. That projector was set by agreement with VASP, so a repeat in VASP isn't wholly independent. "}, "run_times": ["melt and quench of 2 cells with the learned potential PET-MAD, 64 runs (165 atoms): 3,005 to 5,240 s each on 4 vCPUs (AMD EPYC).", "r²SCAN relaxation in our DFT code, 128 runs (165 atoms): 149 to 958 s each on 16 vCPUs (AMD EPYC, Intel Xeon).", "HSE06 single point in our DFT code, 4 runs (165 atoms): 611 to 1,019 s each on 16 vCPUs (AMD EPYC, Intel Xeon)."]}